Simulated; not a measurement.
{"material": "amorphous SiO₂/largely crystalline HfO₂ with an oxide layer of 50% Dy and 50% Sn", "family": "dipole layers between amorphous silica and largely crystalline hafnia", "design": {"dopant": "Sn", "codopant": "Dy", "share": 50}, "added_cations_1e14_per_cm2": {"Dy": 3.63, "Sn": 3.63}, "method": "Learned potentials made this structure. NEP89 quenched the two films, and PET-MAD relaxed them, and then, with every mass set to 25 u, melted the middle of the stack at 5000 K, held it at 3200 K for 4.5 ps, cooled it to 1400 K in 9 ps and then to 100 K, and relaxed it. r²SCAN in our DFT code at 500 eV (PAW, Γ point, dipole correction) then relaxed it for up to 12 steps, towards 0.12 eV/Å. Atoms tagged 0 stayed where the potentials put them, and those tagged 2 moved as one body. The undoped stacks' and crystalline oxides' values were calculated beforehand in our DFT code, with the same PAW files. A threshold shift is the vacuum step of a blank, which is the same stack with a layer of HfO₂, less this stack's. The learned potential is poor for open 4f shells, so it melted Y in place of Dy, and only the DFT relaxation tells the two apart. There Dy is trivalent, with its 4f electrons held in the core, so their levels are left out of the gap.", "check_against_measurements": "This method missed its check: for six elements, differences between mean shifts were 0.32 V off, where 0.25 was allowed and predicting no change gives 0.44. That supports a large change's direction, and not its size. The other quantities are unchecked. Measured with Dy alone, in other stacks: about −0.25 V from a 1 nm cap, of which an unknown share reached the interface (Van Elshocht et al., Journal of Vacuum Science and Technology B 27, 209, 2009). No measured shift was compared for Sn.", "limits": "There is no silicon channel, gate metal or fixed charge, and the layer was put at the interface by hand. The potentials have no explicit long-range electrostatics. PET-MAD's energies favour large dipoles more than r²SCAN's do, so it probably exaggerates differences between layers. The slab's free faces can set its gap. The melt's height is fixed by an assumed volume for each oxide, which the added thickness mostly repeats.", "note": "This is one small glass. Its step scatters from glass to glass by 0.6 to 1.2 V, depending on the layer, so only the mean of many is a prediction. A state's shares are as our DFT code divides it among the atoms, and another division would give other shares.", "caution": "Some of these results are doubtful; see the notes after them.", "zero_of_the_shifts": "The blank only adds HfO₂ to HfO₂, which should shift nothing, yet its vacuum step lies 0.26 ± 0.05 V from that of the stack with no layer, for an unknown cause. So the zero of these shifts is unsure by about that much, and those from the blank were mostly more negative than the measured ones. This layer's mean shift is negative from the blank and positive from the stack with no layer, so the calculation doesn't show which way it moves a threshold.", "threshold_shift_of_all_cells_V": {"mean": -0.231, "standard_error": 0.069, "cells": 121, "mean_from_the_stack_with_no_layer": 0.03}, "r2SCAN": {"vacuum_step_hafnia_less_silica_eV": -1.353, "slab_gap_eV": 3.417, "highest_filled_state_shares": {"Si": 0.0, "O": 0.95, "Hf": 0.04, "Sn": 0.0, "Dy": 0.0}, "lowest_empty_state_shares": {"Si": 0.01, "O": 0.61, "Hf": 0.04, "Sn": 0.3, "Dy": 0.03}, "threshold_shift_V": -0.442, "largest_force_left_eV_per_angstrom": 0.084, "dopants": {"Dy": {"effective_coordination_number": 5.77, "oxygen_bond_angstrom": 2.289, "share_of_its_oxygens_on_Si": 0.35, "share_of_its_oxygens_on_Hf": 0.47}, "Sn": {"effective_coordination_number": 4.82, "oxygen_bond_angstrom": 2.023, "share_of_its_oxygens_on_Si": 0.25, "share_of_its_oxygens_on_Hf": 0.44}}, "Si_O_Si_bridges": 44, "oxygens_on_one_Si": 8, "O_O_bonds": 0}, "structure_from_the_learned_potentials": {"cell_angstrom": [10.5, 10.5, 29.0], "elements": "Si O O Si O O Si O O O O O O O O O O O Si Si O Si O O O O Si Si O O Si O O Si Si O Si O Si Si O O O O Si Si O O O O O O O Si Si O O O Si Si Si O O Si O O O Si O O O Si O O O O Hf O O O O Hf O O O O Hf O O O O O O Hf O Hf O O Hf O O O O Hf Hf Hf Hf Hf O Hf Hf Hf Hf O Hf Hf Hf O Hf O O O O Hf O Hf O O O O O O O O O O Hf O O Hf O Hf O O O Sn O O Sn O Dy O Sn Dy O O Sn O O O Dy O Dy O O O", "tags": "0010011010001101100100001001101110110010011110000110110111001001011101011112112111121122221212222122122211212111212211221112211122121222112221121111111111111111111111", "positions_angstrom": [[9.808, 4.388, 5.963], [6.827, 3.411, 7.757], [1.535, 3.773, 9.037], [0.954, 9.727, 6.41], [6.502, 7.398, 5.414], [4.974, 6.685, 9.785], [2.976, 4.487, 9.143], [2.878, 5.903, 8.319], [8.64, 7.557, 9.748], [0.759, 0.532, 5.425], [5.803, 4.938, 5.966], [9.678, 7.114, 7.418], [0.955, 6.123, 14.017], [4.527, 1.478, 11.465], [9.866, 4.404, 7.578], [3.161, 8.369, 9.286], [10.118, 7.096, 11.983], [4.779, 7.23, 7.251], [6.358, 0.833, 6.398], [6.31, 10.032, 13.252], [8.28, 4.0, 5.569], [10.03, 7.358, 5.855], [0.396, 3.266, 5.47], [7.738, 0.859, 7.297], [3.437, 4.803, 10.685], [0.888, 8.255, 5.729], [6.811, 3.658, 6.16], [10.106, 7.174, 10.361], [2.655, 9.975, 11.281], [4.859, 0.7, 7.114], [10.468, 4.256, 9.078], [2.758, 7.911, 19.853], [5.916, 0.859, 14.135], [3.263, 0.778, 7.549], [5.802, 3.316, 9.012], [3.213, 7.533, 14.774], [3.914, 7.117, 8.594], [10.159, 9.804, 7.432], [6.131, 1.314, 11.014], [6.037, 6.415, 6.61], [4.265, 3.652, 8.576], [10.008, 1.452, 11.917], [5.961, 1.757, 9.456], [0.003, 5.719, 9.789], [0.952, 7.324, 12.905], [0.844, 1.93, 6.275], [7.196, 6.24, 7.768], [6.655, 10.052, 5.417], [10.175, 5.834, 5.288], [2.008, 1.959, 11.521], [9.572, 3.255, 9.984], [2.39, 1.992, 6.838], [0.683, 8.365, 10.009], [3.101, 1.019, 10.802], [7.415, 8.677, 5.812], [7.557, 9.209, 13.764], [6.031, 4.335, 10.284], [3.137, 0.964, 9.177], [9.21, 0.554, 7.944], [8.287, 7.394, 8.186], [0.846, 1.968, 12.699], [6.299, 2.237, 5.554], [8.869, 8.301, 5.167], [2.197, 8.555, 10.58], [10.222, 1.77, 7.475], [7.542, 2.101, 11.338], [6.43, 10.353, 11.643], [4.945, 5.446, 10.844], [7.6, 8.695, 7.454], [9.041, 0.695, 9.556], [2.43, 9.941, 7.078], [9.037, 1.885, 10.702], [6.36, 5.361, 20.12], [8.102, 0.293, 18.344], [6.3, 7.908, 19.901], [6.293, 8.95, 23.822], [6.252, 9.491, 18.446], [4.544, 8.288, 18.128], [2.795, 8.953, 23.824], [9.692, 5.404, 19.819], [10.348, 3.557, 16.18], [9.726, 9.438, 18.408], [6.317, 2.618, 19.864], [4.54, 6.547, 21.819], [4.476, 5.413, 18.268], [0.965, 0.247, 18.127], [4.538, 2.549, 23.395], [9.791, 6.511, 23.78], [1.042, 9.272, 22.01], [2.792, 3.698, 23.833], [6.343, 6.674, 15.138], [6.289, 1.256, 23.766], [4.457, 2.893, 18.126], [2.792, 10.387, 22.29], [1.034, 1.302, 21.81], [6.294, 10.388, 22.293], [4.538, 1.297, 21.81], [6.362, 10.026, 16.426], [9.793, 10.391, 22.296], [9.793, 8.955, 23.828], [9.716, 7.916, 19.806], [4.543, 9.27, 22.004], [8.042, 1.3, 21.814], [4.543, 7.803, 23.4], [1.15, 1.489, 19.729], [8.2, 1.703, 19.722], [1.039, 2.549, 23.4], [2.884, 4.132, 18.674], [6.286, 3.698, 23.823], [0.994, 6.792, 19.662], [7.952, 6.747, 19.52], [6.193, 4.071, 18.426], [8.044, 7.804, 23.401], [8.219, 4.216, 14.144], [6.29, 5.138, 22.299], [2.79, 5.139, 22.306], [4.538, 6.867, 19.684], [2.301, 9.601, 16.235], [1.042, 7.806, 23.405], [9.79, 1.259, 23.771], [6.251, 3.425, 16.313], [2.829, 0.107, 20.053], [5.235, 5.895, 12.364], [9.792, 5.141, 22.307], [8.045, 6.55, 21.818], [4.557, 1.522, 19.714], [9.878, 0.192, 20.181], [6.162, 0.117, 20.156], [8.042, 4.024, 22.013], [8.046, 9.272, 22.008], [2.737, 5.423, 20.218], [2.792, 6.51, 23.776], [1.448, 2.771, 18.004], [2.788, 1.256, 23.761], [1.041, 4.025, 22.018], [6.295, 6.508, 23.771], [2.818, 9.368, 18.309], [2.846, 2.701, 20.124], [4.537, 4.021, 22.008], [8.04, 2.552, 23.4], [9.789, 3.7, 23.832], [5.434, 1.336, 16.022], [7.932, 8.255, 18.011], [1.038, 6.552, 21.822], [1.294, 1.005, 13.942], [10.121, 4.653, 14.488], [9.838, 9.194, 16.36], [7.406, 5.646, 17.714], [7.412, 5.058, 15.725], [9.229, 6.276, 15.636], [1.447, 1.385, 16.187], [0.626, 3.458, 13.271], [4.861, 7.08, 13.887], [0.948, 7.741, 15.868], [4.955, 9.041, 13.373], [1.192, 5.379, 18.114], [10.084, 4.023, 18.195], [2.246, 7.486, 11.847], [10.041, 2.707, 19.796], [3.555, 1.326, 15.55], [7.919, 8.426, 15.679], [0.949, 8.665, 13.799], [2.896, 9.819, 14.13], [8.178, 3.255, 18.298], [4.549, 0.341, 18.04], [1.07, 8.127, 18.079]]}, "structure_after_r2SCAN": {"cell_angstrom": [10.5, 10.5, 29.0], "elements": "Si O O Si O O Si O O O O O O O O O O O Si Si O Si O O O O Si Si O O Si O O Si Si O Si O Si Si O O O O Si Si O O O O O O O Si Si O O O Si Si Si O O Si O O O Si O O O Si O O O O Hf O O O O Hf O O O O Hf O O O O O O Hf O Hf O O Hf O O O O Hf Hf Hf Hf Hf O Hf Hf Hf Hf O Hf Hf Hf O Hf O O O O Hf O Hf O O O O O O O O O O Hf O O Hf O Hf O O O Sn O O Sn O Dy O Sn Dy O O Sn O O O Dy O Dy O O O", "tags": "0010011010001101100100001001101110110010011110000110110111001001011101011112112111121122221212222122122211212111212211221112211122121222112221121111111111111111111111", "positions_angstrom": [[9.808, 4.388, 5.963], [6.827, 3.411, 7.757], [1.543, 3.752, 9.008], [0.954, 9.727, 6.41], [6.502, 7.398, 5.414], [4.945, 6.686, 9.805], [2.972, 4.48, 9.135], [2.878, 5.903, 8.319], [8.647, 7.54, 9.748], [0.759, 0.532, 5.425], [5.803, 4.938, 5.966], [9.678, 7.114, 7.418], [1.233, 5.964, 13.788], [4.591, 1.36, 11.462], [9.866, 4.404, 7.578], [3.168, 8.411, 9.175], [10.212, 6.996, 11.926], [4.779, 7.23, 7.251], [6.358, 0.833, 6.398], [6.517, 9.85, 12.965], [8.28, 4.0, 5.569], [10.03, 7.358, 5.855], [0.396, 3.266, 5.47], [7.738, 0.859, 7.297], [3.449, 4.766, 10.674], [0.888, 8.255, 5.729], [6.811, 3.658, 6.16], [10.128, 7.16, 10.314], [2.73, 9.9, 11.246], [4.859, 0.7, 7.114], [10.479, 4.239, 9.063], [3.061, 7.637, 19.503], [6.18, 0.695, 13.836], [3.263, 0.778, 7.549], [5.8, 3.305, 8.993], [3.406, 7.401, 14.593], [3.914, 7.117, 8.594], [10.159, 9.804, 7.432], [6.181, 1.238, 10.943], [6.037, 6.415, 6.61], [4.265, 3.652, 8.576], [10.035, 1.41, 11.876], [5.957, 1.749, 9.422], [0.04, 5.719, 9.728], [1.127, 7.18, 12.717], [0.844, 1.93, 6.275], [7.196, 6.24, 7.768], [6.655, 10.052, 5.417], [10.175, 5.834, 5.288], [2.043, 1.889, 11.33], [9.585, 3.252, 9.986], [2.39, 1.992, 6.838], [0.681, 8.383, 9.966], [3.182, 0.939, 10.757], [7.415, 8.677, 5.812], [7.777, 9.001, 13.385], [6.059, 4.321, 10.241], [3.202, 0.915, 9.154], [9.21, 0.554, 7.944], [8.287, 7.394, 8.186], [0.947, 1.859, 12.546], [6.299, 2.237, 5.554], [8.869, 8.301, 5.167], [2.221, 8.532, 10.474], [10.222, 1.77, 7.475], [7.553, 2.057, 11.323], [6.524, 10.217, 11.358], [4.961, 5.401, 10.81], [7.6, 8.695, 7.454], [9.043, 0.682, 9.548], [2.43, 9.941, 7.078], [9.05, 1.872, 10.685], [6.63, 5.09, 19.747], [8.381, 0.035, 17.967], [6.588, 7.634, 19.522], [6.581, 8.654, 23.44], [6.538, 9.211, 18.066], [4.824, 8.016, 17.763], [3.083, 8.657, 23.442], [9.983, 5.12, 19.484], [10.507, 3.41, 15.889], [10.005, 9.182, 18.085], [6.582, 2.342, 19.504], [4.828, 6.251, 21.438], [4.766, 5.142, 17.873], [1.23, 0.003, 17.818], [4.826, 2.254, 23.014], [10.079, 6.215, 23.399], [1.33, 8.976, 21.629], [3.079, 3.402, 23.452], [6.602, 6.552, 14.956], [6.577, 0.961, 23.385], [4.753, 2.605, 17.719], [3.08, 10.091, 21.909], [1.322, 1.006, 21.429], [6.582, 10.092, 21.912], [4.825, 1.001, 21.428], [6.633, 9.801, 16.062], [10.081, 10.096, 21.915], [10.081, 8.659, 23.447], [9.997, 7.628, 19.456], [4.83, 8.974, 21.623], [8.33, 1.005, 21.433], [4.831, 7.508, 23.019], [1.427, 1.25, 19.38], [8.466, 1.417, 19.36], [1.327, 2.254, 23.019], [3.167, 3.872, 18.274], [6.574, 3.402, 23.442], [1.295, 6.526, 19.309], [8.241, 6.488, 19.165], [6.486, 3.795, 18.072], [8.332, 7.508, 23.019], [8.463, 4.146, 13.787], [6.578, 4.842, 21.918], [3.078, 4.843, 21.924], [4.832, 6.581, 19.306], [2.546, 9.422, 15.956], [1.33, 7.51, 23.024], [10.078, 0.963, 23.39], [6.518, 3.24, 15.955], [3.116, -0.154, 19.69], [5.334, 5.75, 12.326], [10.08, 4.845, 21.925], [8.333, 6.254, 21.437], [4.84, 1.25, 19.343], [10.147, -0.074, 19.82], [6.447, -0.163, 19.767], [8.33, 3.728, 21.632], [8.334, 8.976, 21.626], [3.035, 5.141, 19.829], [3.08, 6.215, 23.395], [1.7, 2.539, 17.634], [3.076, 0.96, 23.38], [1.329, 3.729, 21.637], [6.583, 6.212, 23.39], [3.112, 9.116, 17.982], [3.141, 2.443, 19.723], [4.825, 3.725, 21.627], [8.328, 2.256, 23.019], [10.077, 3.405, 23.451], [5.651, 1.128, 15.726], [8.227, 7.998, 17.644], [1.326, 6.256, 21.441], [1.436, 0.836, 13.705], [10.342, 4.558, 14.242], [10.148, 9.037, 16.044], [7.735, 5.366, 17.396], [7.656, 4.889, 15.407], [9.48, 6.166, 15.323], [1.659, 1.109, 15.899], [0.865, 3.356, 13.096], [5.081, 6.978, 13.799], [1.239, 7.542, 15.606], [5.156, 8.879, 13.145], [1.472, 5.144, 17.749], [10.331, 3.787, 17.875], [2.359, 7.359, 11.616], [10.311, 2.437, 19.442], [3.785, 1.075, 15.194], [8.256, 8.275, 15.312], [1.159, 8.526, 13.591], [3.102, 9.673, 13.849], [8.444, 2.96, 17.957], [4.817, 0.074, 17.664], [1.35, 7.906, 17.782]]}, "notes_on_the_results": {"known_limit": "Where our DFT code holds a lanthanide's 4f shell in the core, it uses pslibrary's PAW files with an added f projector. That projector was set by agreement with VASP, so a repeat in VASP isn't wholly independent. "}, "run_times": ["melt and quench of 2 cells with the learned potential PET-MAD, 64 runs (166 atoms): 2,540 to 7,335 s each on 4 vCPUs (AMD EPYC, Intel Xeon).", "r²SCAN relaxation in our DFT code, 127 runs (166 atoms): 110 to 2,167 s each on 16 vCPUs (AMD EPYC, Intel Xeon).", "HSE06 single point in our DFT code, 3 runs (166 atoms): 571 to 743 s each on 16 vCPUs (AMD EPYC)."]}